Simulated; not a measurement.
{"formula": "TiNb6Rh", "space_group": "Cmmm", "property": "Bader charges", "method": {"name": "r²SCAN, with Bader's analysis of the density", "program": "our DFT code", "known_error": "In our tests on over 100 crystals, our DFT code's and VASP's mean charges of an element differed by 0.01 e in the median, and by about 0.3 e at most, in perchlorates, where our DFT code's match a calculation with all the electrons."}, "notes": ["Sites are numbered by element in the order of the structure's list, and are given only where an element's atoms differ by 0.05 e or more.", "A Bader charge is not an oxidation state: in a salt it's usually smaller, and in an alloy it also counts how the atoms share the space.", "Our own script averages the atoms' charges, and gives any maximum of the density on a bond between two like atoms of a non-metal or metalloid to those atoms.", "Electrons between the atoms, as in an electride, count as an atom's unless the density has a maximum there."], "caution": "The crystal's structure or ground state is in some doubt; see the notes after the results.", "structure": {"cell": {"a": 6.545, "b": 9.119, "c": 4.606}, "sites": [["Ti", "2a", 0, 0, 0], ["Nb", "4e", 0.25, 0.25, 0], ["Nb", "4h", 0.2529, 0, 0.5], ["Nb", "4j", 0, 0.246, 0.5], ["Rh", "2b", 0.5, 0, 0]], "relaxed_in": "r²SCAN", "starting_structure": "a calculated one from the Alexandria database"}, "values": {"mean_charges_e": {"Ti": 0.91, "Nb": 0.12, "Rh": -1.62}, "charges_of_unlike_sites_e": {"Nb1": 0.19, "Nb2": 0.2, "Nb3": -0.04}, "mean_basin_volumes_Å3": {"Ti": 11.6, "Nb": 17.4, "Rh": 21.3}}, "ground_state": {"method": "r²SCAN", "program": "our DFT code", "energy_above_hull_meV_per_atom": 78, "magnetic_order": "ferromagnetic", "kind_of_order_is_decided_in_this_method": false}, "notes_on_the_results": {"notes": ["The remaining notes are on the crystal's structure and ground state.", "The magnetic order is undecided, since the lowest states are too close to rank with confidence. DFT often gives a metal weak moments that the real one lacks, so this one's may not be real."]}, "run_times": {"this_property": ["Our DFT code, r²SCAN single point with Bader charges (8 atoms, 672 k-points, spin-polarised): 33 s on 16 vCPUs (Intel Xeon)."]}}